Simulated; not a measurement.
{"formula": "YbNiGa", "space_group": "Pnma", "property": "orbital make-up of the electronic states", "method": {"name": "r²SCAN, with Löwdin's projections of the states", "program": "our DFT code", "known_error": "In our tests on 61 crystals, our DFT code and VASP agreed within 0.05 eV on a centre and 1 point on a share nine times in ten, but another choice of orbitals often changes a share by 10 to 60% of itself, and typically moves a centre by 0.1 eV, or by 0.3 for an early metal's d and 0.7 for a metal's p."}, "notes": ["Our DFT code projects the states on free atoms' orbitals, made orthogonal by Löwdin's method, and our own script averages over energy, so counts and shares are approximate.", "A shell's centre is the mean energy of the middle 80% of its filled states, over all its element's atoms, and its marks are the means around their 10% and 90% points. Its count includes its share of the bonds, so a formally empty shell has one too.", "Energies are from the Fermi level, and states are counted down to −12 eV, or −17 for Yb 5d, Ga 4s and Ga 4p. A shell may have gaps between its marks, so its centre is a mean and needn't be a level. Weight in a distant band can pull a mark far out, and the centre too.", "Densities of states are of both spins, and are converged to about 5%, except beside narrow peaks and in dips. Those at the Fermi level are averaged over about 0.1 eV, so beside a steep edge they take in its tail.", "The rest of the states lies in shells that aren't named, such as most elements' outer s, or in no orbital, as between the atoms. Most metals' empty p shells aren't projected on, so their neighbours' counts and shares take in part of that weight.", "The d shell of Yb is wide enough to take in part of the neighbours' states, so its weight in the filled states and at the Fermi level can be too high.", "These states are calculated without spin–orbit coupling, which would split Yb 4f.", "The remaining notes are on the crystal's structure and ground state.", "One compound that might be among its lowest competing phases, Yb₂Ni₅Ga₅ (structure by analogy, space group Pm, with 36 atoms in its primitive cell), went uncalculated, so the energy above the hull may be too low.", "r²SCAN binds trivalent Yb too weakly, by about 0.6 eV for each Yb atom beyond its usual error, and divalent YbCl₂ by 0.4, in our tests against measurement. It also puts Yb's filled 4f levels too high, which narrows the gap of a compound of divalent Yb or closes it."], "caution": "The crystal's structure or ground state is in some doubt; see the notes after the results.", "structure": {"cell": {"a": 6.772, "b": 4.214, "c": 7.303}, "sites": [["Yb", "4c", 0.0181, 0.25, 0.1885], ["Ni", "4c", 0.2945, 0.25, 0.8952], ["Ga", "4c", 0.1668, 0.25, 0.5742]], "relaxed_in": "r²SCAN", "starting_structure": "a calculated one from the Materials Project"}, "values": {"filled_shells": {"Yb 5d": {"electrons_per_atom": 2.0, "centre_eV": -3.09, "lower_mark_eV": -7.1, "upper_mark_eV": -0.5}, "Yb 4f": {"electrons_per_atom": 13.6, "centre_eV": -0.37, "lower_mark_eV": -0.5, "upper_mark_eV": -0.3}, "Ni 3d": {"electrons_per_atom": 8.9, "centre_eV": -1.77, "lower_mark_eV": -2.6, "upper_mark_eV": -0.9}, "Ga 4s": {"electrons_per_atom": 1.1, "centre_eV": -6.63, "lower_mark_eV": -8.4, "upper_mark_eV": -2.7}, "Ga 4p": {"electrons_per_atom": 2.2, "centre_eV": -2.56, "lower_mark_eV": -5.1, "upper_mark_eV": -0.4}}, "states_at_the_fermi_level_per_eV_per_atom": 1.08, "mean_states_per_eV_per_atom_in_ranges_from_the_fermi_level": {"−1.5 to 0 eV": 3.77, "−0.3 to 0 eV": 2.54, "0 to 0.3 eV": 0.74, "0 to 1.5 eV": 0.53}, "shares_at_the_fermi_level_percent": {"Yb 4f": 42, "Ga 4p": 20, "Ni 3d": 17, "Yb 5d": 16, "Ga 4s": 1, "the rest": 4}, "states_at_the_fermi_level_per_eV_per_atom_of_its_element": {"Yb 5d": 0.52, "Yb 4f": 1.35, "Ni 3d": 0.56, "Ga 4s": 0.036, "Ga 4p": 0.66}}, "ground_state": {"method": "r²SCAN", "program": "our DFT code", "energy_above_hull_meV_per_atom": 0, "magnetic_order": "none"}, "notes_on_the_results": {"notes": ["Within 1.5 eV of the Fermi level the density of states, per eV and atom and averaged over about 0.1 eV, is highest (18.63) at −0.35 eV. It stays above half of that from −0.47 to −0.28 eV. Within 1.5 eV of the Fermi level it is lowest (0.32) at +1.45 eV.", "The remaining notes are on the crystal's structure and ground state.", "Learned potentials relaxed some other structures of this formula and put them higher, and DFT didn't calculate them, so one may still be lower.", "Spin–orbit coupling takes the ground state's density of states at the Fermi level from 1.08 to 1.72 per eV per atom. So large a change may come from a sharp peak, and is then unreliable."]}, "run_times": {"this_property": ["Our DFT code, r²SCAN single point with density of states (12 atoms, 270 k-points, 1,440-point k-mesh for the density of states): 53 s on 16 vCPUs (AMD EPYC)."]}}